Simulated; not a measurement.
{"formula": "Mg14MnVO16", "space_group": "Pmmm", "property": "altermagnetism and spin splitting", "method": {"name": "r²SCAN+U (U = 1.7 eV on Mn and 1 eV on V)", "program": "dft", "known_error": "Its classing of a given order agreed with a second analysis for all 137 antiferromagnets in our tests, so it is as sure as the calculated order and structure."}, "notes": ["In the calculated order, spins are opposed in all of the Mn–Mn pairs at 4.23 Å and in all of the V–V pairs at 4.23 Å. The real crystal's pattern can be another.", "The remaining notes are on the crystal's structure and ground state.", "In our tests on oxides, the gap in r²SCAN with a U missed measured ones by 0.5 eV on average, and was about as often too wide as too narrow.", "r²SCAN+U can choose the wrong magnetic order, or give one to a crystal that really has none."], "caution": "The crystal's structure or ground state is in some doubt; see the notes after the results.", "values": {"is_altermagnet": false, "largest_spin_moment_within_a_sphere_μB": 4.14}, "structure": {"cell": {"a": 4.233, "b": 8.463, "c": 8.469}, "sites": [["Mg", "1a", 0, 0, 0], ["Mg", "1c", 0, 0, 0.5], ["Mg", "2o", 0.5, 0.2479, 0], ["Mg", "2p", 0.5, 0.2491, 0.5], ["Mg", "2s", 0.5, 0, 0.2502], ["Mg", "2t", 0.5, 0.5, 0.2508], ["Mg", "4u", 0, 0.2485, 0.2504], ["Mn", "1e", 0, 0.5, 0], ["V", "1g", 0, 0.5, 0.5], ["O", "1b", 0.5, 0, 0], ["O", "1d", 0.5, 0, 0.5], ["O", "1f", 0.5, 0.5, 0], ["O", "1h", 0.5, 0.5, 0.5], ["O", "2m", 0, 0.2417, 0], ["O", "2n", 0, 0.2448, 0.5], ["O", "2q", 0, 0, 0.2508], ["O", "2r", 0, 0.5, 0.2517], ["O", "4v", 0.5, 0.2507, 0.25]], "relaxed_in": "r²SCAN+U (U = 1.7 eV on Mn and 1 eV on V)", "starting_structure": "a calculated one from the Materials Project"}, "ground_state": {"method": "r²SCAN+U", "program": "dft", "energy_above_hull_meV_per_atom": 21, "magnetic_order": "antiferromagnetic"}, "notes_on_the_results": {"notes": ["It isn't an altermagnet, since a translation takes one spin's atoms to the other's, which makes the two spins' bands the same at every k-point. None of the orders that were searched is one.", "The remaining notes are on the crystal's structure and ground state.", "The lowest calculated mixture of competing phases rests on the fitted energy of Mn, with which that metal's compounds are usually off by 0.1 eV for each of its atoms, and seldom by over 0.3. Alloys and other metal-rich compounds of Mn are left out in r²SCAN+U, and one of them might lower the mixture."]}}